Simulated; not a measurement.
{"formula": "ZrNF", "space_group": "R-3m", "property": "dielectric response", "method": {"name": "r²SCAN perturbation theory, at 0 K", "program": "dft"}, "notes": ["The indices and the reflectance, at normal incidence, hold well below the gap and above the vibrations, and the polarisability is by Clausius and Mossotti's relation. A single permittivity is a mean over directions, and the single index and the reflectance follow from the mean electronic permittivity. The principal indices are listed lowest first, and the birefringence is their spread.", "Tensors have x along a and y in the plane of a and b, and a Born tensor is that of the atom at its site's listed position, with a row for each direction of the field.", "The listed frequencies are harmonic, at Γ and transverse, with each degenerate set given once. Stability away from Γ wasn't calculated.", "The remaining notes are on the crystal's structure and ground state.", "The gap in r²SCAN is typically 20 to 30% too narrow, by our tests."], "caution": "Some of these results are doubtful; see the notes after them.", "values": {"static_permittivity": 21.4, "electronic_permittivity": 5.45, "ionic_permittivity": 16.0, "refractive_index": 2.34, "principal_refractive_indices": [2.07, 2.457, 2.457], "birefringence": 0.388, "reflectance_below_the_gap": 0.16, "electronic_polarisability_Å3_per_formula_unit": 5.04, "static_permittivity_tensor": [[23.8, 0, 0], [0, 23.8, 0], [0, 0, 16.6]], "electronic_permittivity_tensor": [[6.04, 0, 0], [0, 6.04, 0], [0, 0, 4.28]], "born_charges_e": [{"site": "Zr", "mean": 4.79, "tensor": [[5.16, 0, 0], [0, 5.16, 0], [0, 0, 4.05]]}, {"site": "N", "mean": -3.04, "tensor": [[-3.6, 0, 0], [0, -3.6, 0], [0, 0, -1.91]]}, {"site": "F", "mean": -1.75, "tensor": [[-1.55, 0, 0], [0, -1.55, 0], [0, 0, -2.13]]}], "infrared_active_frequencies_cm-1": [209, 240, 536, 617], "permittivity_that_each_adds": [8.85, 3.84, 3.01, 0.25], "other_optical_frequencies_cm-1": [159, 244, 341, 400, 596, 602], "highest_polar_longitudinal_frequency_cm-1": 742}, "structure": {"cell": {"a": 3.651, "c": 18.371}, "sites": [["Zr", "6c", 0, 0, 0.2362], ["N", "6c", 0, 0, 0.1199], ["F", "6c", 0, 0, 0.3673]], "relaxed_in": "r²SCAN", "starting_structure": "a calculated one from the Alexandria database"}, "ground_state": {"method": "r²SCAN", "program": "dft", "energy_above_hull_meV_per_atom": 40, "magnetic_order": "none"}, "notes_on_the_results": {"notes": ["The k-mesh may be coarse for the vibrations. It wasn't refined further, since a small error in their forces would change the static permittivity by under 4%.", "Of the 16.0 that the ions add to the mean permittivity, 8.85 comes from the vibration at 209 cm⁻¹ (kinetic energy 80% F and 20% Zr), 3.84 from that at 240 cm⁻¹ (78% F and 21% Zr) and 3.01 from that at 536 cm⁻¹ (88% N). The polar vibrations' mean frequency, weighted by what each adds and taken over inverse squares, is 238 cm⁻¹.", "The lowest optical vibration's kinetic energy is 98% Zr, and the highest one's 87% N.", "The structure's symmetry forbids piezoelectricity.", "The remaining notes are on the crystal's structure and ground state.", "The crystal lies 40 meV per atom above another structure of this formula, one from the Materials Project in space group P2_1/c."], "on_the_method": {"known_error": "In our tests against measurements, in r²SCAN, electronic permittivities over 5, in transition metals' compounds, were typically 16% too high (12 crystals), and static ones from 20 to 40 were 16% off (20, mostly measured at room temperature)."}}, "run_times": {"this_property": ["r²SCAN DFPT Γ-point phonons, permittivity and Born charges with their ground state (6 atoms, 242 k-points, further k-points of its own for the field's response): 10 s on 16 vCPUs (AMD EPYC)."]}}